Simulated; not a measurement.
{"formula": "Ac2Au3Al4Ge", "space_group": "P-4m2", "property": "electric field gradients and quadrupole couplings", "method": {"name": "r²SCAN", "program": "dft", "known_error": "These runs use's own PAW data, which differ from the ground state's."}, "notes": ["The gradients are for atoms at rest. Vzz is the tensor's principal value of largest size. A coupling is the size of eQVzz/h, for the isotope's tabulated quadrupole moment Q (Stone, IAEA, INDC(NDS)-0833, 2021). A site's number counts its element's sites in the structure's order.", "Spin–orbit coupling is left out, which can move the gradients at and beside Au. In our tests it moved some heavy elements' by next to nothing, and Bi's in Bi₂Se₃ by over half.", "We haven't compared a gradient at Ac with measurement, so the known error doesn't cover it."], "caution": "Some of these results are doubtful; see the notes after them.", "structure": {"cell": {"a": 4.538, "c": 10.538}, "sites": [["Ac", "2g", 0, 0.5, 0.2477], ["Au", "1a", 0, 0, 0], ["Au", "2g", 0, 0.5, 0.6276], ["Al", "1c", 0.5, 0.5, 0.5], ["Al", "1d", 0, 0, 0.5], ["Al", "2g", 0, 0.5, 0.8717], ["Ge", "1b", 0.5, 0.5, 0]], "relaxed_in": "r²SCAN", "starting_structure": "a calculated one from the Alexandria database"}, "values": {"sites": {"Ac": {"Vzz_1e21_V_per_m2": -13.7, "asymmetry": 0.82}, "Au1": {"Vzz_1e21_V_per_m2": -24.2, "asymmetry": 0.0, "Vzz_axis": "along c", "isotope": "197Au", "quadrupole_coupling_size_MHz": 320, "highest_NQR_line_MHz": 160}, "Au2": {"Vzz_1e21_V_per_m2": -3.34, "asymmetry": 0.53, "Vzz_axis": "at right angles to c", "isotope": "197Au", "quadrupole_coupling_size_MHz": 44.1, "highest_NQR_line_MHz": 23.1}, "Al1": {"Vzz_1e21_V_per_m2": -1.3, "asymmetry": 0.0, "isotope": "27Al", "quadrupole_coupling_size_MHz": 4.6, "highest_NQR_line_MHz": 1.38}, "Al2": {"Vzz_1e21_V_per_m2": -1.07, "asymmetry": 0.0, "isotope": "27Al", "quadrupole_coupling_size_MHz": 3.8, "highest_NQR_line_MHz": 1.14}, "Al3": {"Vzz_1e21_V_per_m2": 1.47, "asymmetry": 0.07, "isotope": "27Al", "quadrupole_coupling_size_MHz": 5.21, "highest_NQR_line_MHz": 1.56}, "Ge": {"Vzz_1e21_V_per_m2": -13.1, "asymmetry": 0.0, "isotope": "73Ge", "quadrupole_coupling_size_MHz": 62.3, "highest_NQR_line_MHz": 10.4}}}, "ground_state": {"method": "r²SCAN", "program": "dft", "energy_above_hull_meV_per_atom": 0, "magnetic_order": "none"}, "notes_on_the_results": {"notes": ["At Au2, a coarser mesh of k-points changes the gradient by 14%.", "By Löwdin's projections in the DFT code, Au1's d orbitals hold 9.55 electrons, and dxy + dx²−y² − (dxz + dyz)/2 − dz² is +0.01, with z along the axis of Vzz; Au2's d orbitals hold 9.50 electrons, and dxy + dx²−y² − (dxz + dyz)/2 − dz² is 0.00, with z along the axis of Vzz. These counts move charge from anions to cations, so they compare only between sites with like neighbours, and to about 0.03 electron. A positive imbalance makes Vzz more positive, but uneven p orbitals, which aren't counted, often outweigh it.", "The gradient at Au1 and Au2 is less sure than the known error says. Those of linear gold(I) were 11 to 38% too small, and those of square-planar gold(III) up to 1.9 mm/s off, most of all where the measured one is near zero.", "At Ac, Al1, Al2, Al3 and Ge, a coarser mesh of k-points may change the gradient by up to a quarter, or by 0.04 × 10²¹ V/m² where it is small.", "Where the asymmetry is near 1, Vzz's sign and axis say little."]}, "run_times": {"this_property": ["r²SCAN single point with electric field gradients (10 atoms, 1,800 k-points): 2.2 min on 4 vCPUs (Intel Xeon).", "r²SCAN single point with electric field gradients on a coarser k-mesh as a check (10 atoms, 864 k-points): 46 s on 4 vCPUs (Intel Xeon).", "r²SCAN single point (10 atoms, 384 k-points): 76 s on 4 vCPUs (Intel Xeon).", "Together these used 17 vCPU-minutes."]}}